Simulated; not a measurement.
{"series": "Exchange of hydroxide, oxide or water for C₉H₇NO, to give Hf(IV) with 1 × 8-hydroxyquinolinate, at a net charge of q", "what_changes": "the net charge q, by protons", "about": "These values are gathered from the members' own records, and the series may have further members that aren't given here. A pair of members is compared in the methods that have both. The methods disagree on it if two put it in opposite orders, each by more than any stated margin, and it's otherwise too close to tell if one is within that margin. Signs are counted likewise. A percentage is null where the mean size is within the margin. Agreement between methods doesn't show that they're right.", "quantities": [{"quantity": "log₁₀ K of exchange, with 12 outer waters", "methods_and_checks": ["Single points in def2-TZVPD and SMD water, with any CCSD(T) in a local approximation (DLPNO) and near its basis limit, on B3LYP-D4's structures and vibrations of the lowest forms that a learned potential proposed, at 25 °C. Any CCSD(T) has ωB97M-V's outer waters. All methods share their arrangements, which scatter by about 6 kJ/mol a solute, so small differences between members may be chance. We found too few measured constants of this sort to check it. As a rough guide, this is the check of our binding constants. Against 553 binding constants that were measured, or follow from measured constants, ωB97M-V's values with 12 outer waters were 2.5 powers of ten off on average (50% of their mean size), with a mean error of +1.8."], "members": [{"member": "q = +2", "note": "[Hf(OH)₂(H₂O)₆]²⁺ + C₉H₇NO ⇌ [Hf(C₉H₆NO)(OH)(H₂O)₅]²⁺ + 2 H₂O.", "ωB97M-V": 10.4, "PBE0-D3(BJ)": 11.0, "r²SCAN-D4": 9.7}, {"member": "q = 0", "note": "[Hf(OH)₄(H₂O)₂] + C₉H₇NO ⇌ [Hf(C₉H₆NO)(OH)₃(H₂O)] + 2 H₂O.", "ωB97M-V": 8.7, "PBE0-D3(BJ)": 9.5, "r²SCAN-D4": 8.2}, {"member": "q = −2", "note": "[Hf(OH)₆]²⁻ + C₉H₇NO ⇌ [Hf(C₉H₆NO)(OH)₅]²⁻ + H₂O. Its record lists a doubt.", "ωB97M-V": 8.2, "PBE0-D3(BJ)": 6.6, "r²SCAN-D4": 8.2}], "agreement": {"margin": 0.5, "all methods": {"on_each_member's_sign": {"agree": 3, "disagree": 0}, "on_each_pair's_order": {"agree": 2, "disagree": 0, "too_close_to_tell": 1}}, "PBE0-D3(BJ) against ωB97M-V": {"on_each_member's_sign": {"agree": 3, "disagree": 0}, "on_each_pair's_order": {"agree": 2, "disagree": 0, "too_close_to_tell": 1}, "mean_difference": -0.0667, "mean_absolute_difference_as_percent_of_the_mean_size": 11.0, "mean_absolute_difference_in_changes_between_members_as_percent_of_their_mean_size": 109.1}, "r²SCAN-D4 against ωB97M-V": {"on_each_member's_sign": {"agree": 3, "disagree": 0}, "on_each_pair's_order": {"agree": 2, "disagree": 0, "too_close_to_tell": 1}, "mean_difference": -0.4, "mean_absolute_difference_as_percent_of_the_mean_size": 4.4, "mean_absolute_difference_in_changes_between_members_as_percent_of_their_mean_size": 31.8}}}, {"quantity": "log₁₀ K of exchange, with no outer waters", "methods_and_checks": ["Single points in def2-TZVPD and SMD water, with any CCSD(T) in a local approximation (DLPNO) and near its basis limit, on B3LYP-D4's structures and vibrations of the lowest forms that a learned potential proposed, at 25 °C. Each species' form was chosen by ωB97M-V, allowing for outer waters, and so needn't be its lowest without them, or in another method. We found too few measured constants of this sort to check it. As a rough guide, this is the check of our binding constants. Against 553 binding constants that were measured, or follow from measured constants, ωB97M-V's values with no outer waters were 9.3 powers of ten off on average (185% of their mean size), with a mean error of +9.3."], "members": [{"member": "q = +2", "note": "[Hf(OH)₂(H₂O)₆]²⁺ + C₉H₇NO ⇌ [Hf(C₉H₆NO)(OH)(H₂O)₅]²⁺ + 2 H₂O.", "ωB97M-V": 6.8, "PBE0-D3(BJ)": 7.7, "r²SCAN-D4": 6.4, "LC-ωPBE-D3(BJ)": 8.2}, {"member": "q = 0", "note": "[Hf(OH)₄(H₂O)₂] + C₉H₇NO ⇌ [Hf(C₉H₆NO)(OH)₃(H₂O)] + 2 H₂O.", "ωB97M-V": 7.3, "PBE0-D3(BJ)": 7.9, "r²SCAN-D4": 7.1, "LC-ωPBE-D3(BJ)": 8.3}, {"member": "q = −2", "note": "[Hf(OH)₆]²⁻ + C₉H₇NO ⇌ [Hf(C₉H₆NO)(OH)₅]²⁻ + H₂O. Its record lists a doubt.", "ωB97M-V": 1.7, "PBE0-D3(BJ)": 1.5, "r²SCAN-D4": 2.7, "LC-ωPBE-D3(BJ)": 1.2}], "agreement": {"margin": 0.5, "all methods": {"on_each_member's_sign": {"agree": 3, "disagree": 0}, "on_each_pair's_order": {"agree": 2, "disagree": 0, "too_close_to_tell": 1}}, "PBE0-D3(BJ) against ωB97M-V": {"on_each_member's_sign": {"agree": 3, "disagree": 0}, "on_each_pair's_order": {"agree": 2, "disagree": 0, "too_close_to_tell": 1}, "mean_difference": 0.433, "mean_absolute_difference_as_percent_of_the_mean_size": 10.8, "mean_absolute_difference_in_changes_between_members_as_percent_of_their_mean_size": 19.6}, "r²SCAN-D4 against ωB97M-V": {"on_each_member's_sign": {"agree": 3, "disagree": 0}, "on_each_pair's_order": {"agree": 2, "disagree": 0, "too_close_to_tell": 1}, "mean_difference": 0.133, "mean_absolute_difference_as_percent_of_the_mean_size": 10.1, "mean_absolute_difference_in_changes_between_members_as_percent_of_their_mean_size": 25.0}, "LC-ωPBE-D3(BJ) against ωB97M-V": {"on_each_member's_sign": {"agree": 3, "disagree": 0}, "on_each_pair's_order": {"agree": 2, "disagree": 0, "too_close_to_tell": 1}, "mean_difference": 0.633, "mean_absolute_difference_as_percent_of_the_mean_size": 18.4, "mean_absolute_difference_in_changes_between_members_as_percent_of_their_mean_size": 33.9}}}, {"quantity": "the product's shortest bond from the centre to that ligand, in Å", "methods_and_checks": ["B3LYP-D4 in C-PCM water, with no outer waters. Each species' form was chosen by ωB97M-V, allowing for outer waters, and so needn't be its lowest without them, or in another method."], "members": [{"member": "q = +2", "note": "In [Hf(C₉H₆NO)(OH)(H₂O)₅]²⁺.", "B3LYP-D4": 2.075}, {"member": "q = 0", "note": "In [Hf(C₉H₆NO)(OH)₃(H₂O)].", "B3LYP-D4": 2.111}, {"member": "q = −2", "note": "In [Hf(C₉H₆NO)(OH)₅]²⁻.", "B3LYP-D4": 2.248}]}]}